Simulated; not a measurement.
{"formula": "SrSn2O3", "space_group": "Pcca", "property": "vacancy", "of": {"defect": "Sn vacancy", "charge": 0}, "method": {"name": "r²SCAN+rVV10 supercell, relaxed in a fixed cell", "program": "dft", "known_error": "In 25 pure metals the vacancy's energy was 0.3 eV from the measured one on average and up to 1.1 eV off, and five vacancies other than O's in compounds with a gap were 0.2 to 1.1 eV too low; no alloy or metallic compound was checked, and of magnetic compounds only two oxides, whose O vacancies were 0.3 and 0.9 eV too high."}, "notes": ["It is in a supercell of 72 atoms that repeats every 11.2 Å.", "Only the neutral defect was calculated, though in a crystal with a gap a charged one may cost less.", "The values leave out spin–orbit coupling.", "The remaining notes are on the crystal's structure and ground state.", "The gap in r²SCAN+rVV10 is typically 20 to 30% too narrow, by our tests."], "caution": "Some of these results are doubtful; see the notes after them.", "values": {"formation_energy_with_its_atom_put_in_its_element_eV": 3.37, "the_same_with_no_atom_moved_eV": 5.74, "element_as": "grey Sn (space group Fd-3m)", "change_of_net_moment_muB": 2.0}, "structure": {"cell": {"a": 5.686, "b": 9.64, "c": 9.831}, "sites": [["Sr", "4d", 0.25, 0, 0.1241], ["Sn", "8f", 0.1326, 0.2878, 0.4097], ["O", "4c", 0, 0.164, 0.25], ["O", "8f", 0.0722, 0.1637, 0.9511]], "relaxed_in": "r²SCAN+rVV10", "starting_structure": "a calculated one from the Open Quantum Materials Database"}, "ground_state": {"method": "r²SCAN+rVV10", "program": "dft", "energy_above_hull_meV_per_atom": 139, "magnetic_order": "none"}, "notes_on_the_results": {"notes": ["Relaxing moves the nearest atoms: 3 O by 0.32 to 1.00 Å outwards. The distances that shorten by 0.4 Å or more, to under 3.6 Å, are 1 O–Sr from 3.72 to 2.57 Å, 1 Sn–Sr from 4.00 to 3.53 Å, 1 O–Sr from 3.72 to 2.81 Å, 2 O–Sr from 3.72 to 3.25 Å, 1 O–Sr from 4.23 to 3.50 Å, 1 O–O from 3.75 to 3.04 Å and 3 more, which may include new bonds. One further Sn atom moves by 0.7 Å.", "The crystal's gap in r²SCAN+rVV10 is 2.26 eV, and the vacancy leaves 2.0 empty states about 0.3 eV above the valence band. Its filled levels lie up to about 0.1 eV above the valence band.", "Many real oxides, nitrides and halides trap a hole on one or two anions beside a cation's vacancy, and a functional without exact exchange tends to spread it. So such a vacancy's empty levels may lie much deeper in the gap, and nothing here shows that it is a shallow acceptor.", "A learned potential (PET-OMat) gave DFT its first guess, and found no other low minimum by pushing the atoms around this vacancy. From the undistorted crystal, DFT reached the same energy. Three further starting structures for DFT had a new bond between two of the vacancy's anions. Those gave no clearly lower form. Also relaxed: the same site from a starting structure with bonded anions, 1.56 eV higher (its largest move is O's 1.78 Å and its shortest new contact is O–O at 1.48 Å); the same site from a starting structure with bonded anions, 1.75 eV higher (its largest move is O's 1.02 Å and its shortest new contact is O–O at 1.50 Å); the same site from a starting structure with bonded anions, 2.02 eV higher (its largest move is O's 1.66 Å and its shortest new contact is O–O at 1.51 Å).", "The crystal lies above a mixture that has elemental Sn, so Sn's chemical potential in it may be above the element's, which would raise the energy by as much."]}, "run_times": {"this_property": ["The learned potential PET-OMat, relaxations of a supercell with a vacancy (71 atoms, 1 defect position): 64 s on 16 vCPUs (AMD EPYC).", "r²SCAN+rVV10 relaxation in a fixed cell, 8 runs (6 k-points): from 38 s (71 atoms, 5 steps) to 2.0 min (71 atoms, spin-polarised, 7 steps) on 16 vCPUs (AMD EPYC), summing to 10 min.", "r²SCAN+rVV10 single point, 18 runs: from 10 s (24 atoms, 18 k-points) to 1.9 min (71 atoms, 12 k-points, spin-polarised) on 16 vCPUs (AMD EPYC), summing to 16 min.", "Together these used 7.2 vCPU-hours.", "Its runs, timed or not, include those on the perfect crystal, but not any shared ones behind its element's energy."]}}